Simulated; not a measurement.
{"formula": "C12H10Cl2HgN2O4", "space_group": "P-1", "property": "spin–orbit splittings at the band edges", "method": {"name": "r²SCAN with spin–orbit coupling", "program": "dft", "known_error": "In our tests on 11 semiconductors with no atom heavier than tellurium, r²SCAN's split-off energies were typically 5% under the measured ones (in Carrier and Wei, arXiv:cond-mat/0403409), while its gaps are usually too narrow, and its spin splittings have had only one test against measurement (Sakano et al., arXiv:1205.3005)."}, "notes": ["The bands, and so the gap, were made self-consistent with spin–orbit coupling, with no atom moved.", "The crystal has an inversion, which with time reversal keeps every level twofold, so no band's spins are split.", "Coordinates of k are in the reciprocal axes of the conventional cell.", "The remaining notes are on the crystal's structure and ground state.", "The gap in r²SCAN+rVV10 is typically 20 to 30% too narrow, by our tests."], "values": {"r²SCAN_gap_without_the_coupling_eV": 2.43, "r²SCAN_gap_with_the_coupling_eV": 2.4, "valence_top_at": "Γ", "conduction_bottom_at": "zone-boundary point k = (0, 0.5, 0)", "valence_spin_splitting_meV": 0, "valence_spin_splitting_coefficient_α_eV_Å": 0, "conduction_spin_splitting_meV": 0, "conduction_spin_splitting_coefficient_α_eV_Å": 0}, "structure": {"cell": {"a": 3.726, "b": 6.483, "c": 14.311, "alpha": 98.81, "beta": 96.02, "gamma": 96.58}, "sites": [["N", "2i", 0.063, 0.22, 0.1547], ["H", "2i", 0.0647, 0.5219, 0.4089], ["H", "2i", 0.1355, 0.5282, 0.8958], ["H", "2i", 0.1411, 0.3217, 0.7345], ["H", "2i", 0.2606, -0.0189, 0.2154], ["H", "2i", 0.388, 0.1484, 0.536], ["Hg", "1a", 0, 0, 0], ["C", "2i", 0.0641, 0.4381, 0.3373], ["C", "2i", 0.0455, 0.5891, 0.8322], ["C", "2i", 0.0484, 0.475, 0.7417], ["C", "2i", 0.1728, 0.1354, 0.2299], ["C", "2i", 0.1786, 0.2391, 0.3228], ["C", "2i", 0.3113, 0.1338, 0.4012], ["O", "2i", 0.2777, 0.2293, 0.4871], ["O", "2i", 0.4463, 0.9683, 0.386], ["Cl", "2i", 0.4667, 0.7672, 0.0681]], "relaxed_in": "r²SCAN+rVV10", "starting_structure": "a measured one from the Crystallography Open Database"}, "ground_state": {"method": "r²SCAN+rVV10", "program": "dft", "energy_above_hull_meV_per_atom": 214, "magnetic_order": "none"}, "notes_on_the_results": {"notes": ["Without the coupling, neither edge is a threefold level that lies clear of the other bands, so no split-off energy is given.", "The remaining notes are on the crystal's structure and ground state.", "Its volume ends 7% smaller than in the measured structure from which it began. The calculation leaves out thermal and zero-point expansion."]}, "run_times": {"this_property": ["r²SCAN single point, 2 runs (31 atoms): 7 s (30 k-points) and 15 s (140 k-points) on 16 vCPUs (AMD EPYC).", "r²SCAN single point with band energies, 2 runs (31 atoms, 30 k-points): 8 s (bands at 14 k-points) and 18 s (bands at 149 k-points) on 16 vCPUs (AMD EPYC).", "r²SCAN+SOC single point with band energies (31 atoms, 30 k-points, with a search for the band edges over many further k-points): 20 s on 16 vCPUs (AMD EPYC).", "Together these used 18 vCPU-minutes."]}}